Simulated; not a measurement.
{"formula": "Sn2P2Se6", "space_group": "P2_1/c", "property": "effective masses", "method": {"name": "r²SCAN+rVV10 without spin–orbit coupling or phonons, as the bare bands' conductivity masses, averaged over each edge's carriers at 300 K", "program": "The DFT code and BoltzTraP2 26.3.1", "known_error": "In our tests against HSE06 with spin–orbit coupling, r²SCAN's mean masses were 8% off for the electrons of 12 semiconductors and 13% off for the holes of nine, which were mostly too light."}, "notes": ["A carrier's mass is the harmonic mean over directions.", "The distance to the next band is the least at one k-point, among the states within 0.1 eV of the edge.", "Spin–orbit coupling on its heavy atoms can change the masses markedly.", "Coordinates of k are in the reciprocal axes of the conventional cell.", "The remaining notes are on the crystal's structure and ground state.", "The gap in r²SCAN+rVV10 is typically 20 to 30% too narrow, by our tests."], "structure": {"cell": {"a": 6.852, "b": 7.673, "c": 11.909, "beta": 124.36}, "sites": [["Sn", "4e", 0.2482, 0.128, 0.2891], ["P", "4e", 0.1224, 0.6062, 0.0673], ["Se", "4e", 0.1048, 0.1881, 0.9412], ["Se", "4e", 0.2912, 0.6985, 0.9646], ["Se", "4e", 0.3783, 0.0065, 0.7669]], "relaxed_in": "r²SCAN+rVV10", "starting_structure": "a measured one from the Crystallography Open Database"}, "values": {"electron_mass_mₑ": 0.58, "electron_masses_by_direction_mₑ": {"at 6° from the normal to the bc plane": 0.26, "at 6° from c": 1.3, "along b": 2.0}, "electron_density_of_states_mass_mₑ": 1.4, "effective_density_of_conduction_states_at_300_K_per_cm3": 4.2e+19, "conduction_bottom_at": "near k = (0.42, 0.03, −0.76)", "distance_to_the_next_conduction_band_eV": 0.43, "hole_mass_mₑ": 0.81, "hole_masses_by_direction_mₑ": {"at 20° from [101]": 0.53, "along b": 0.68, "at 15° from [10−1]": 2.8}, "hole_density_of_states_mass_mₑ": 1.7, "effective_density_of_valence_states_at_300_K_per_cm3": 5.7e+19, "valence_top_at": "near k = (0, 0.3, 0)", "distance_to_the_next_valence_band_eV": 0.0}, "ground_state": {"method": "r²SCAN+rVV10", "program": "dft", "energy_above_hull_meV_per_atom": 12, "magnetic_order": "none"}, "run_times": {"this_property": ["r²SCAN+rVV10 single point with band energies, 6 runs (20 atoms, 24 k-points): from 14 s (bands at 39 k-points) to 54 s (bands at 320 k-points) on 16 vCPUs (AMD EPYC), summing to 3.8 min.", "r²SCAN+rVV10 single point with band energies (20 atoms, 24 k-points, bands at 2 k-points): 21 s on 4 vCPUs (AMD EPYC).", "BoltzTraP2, band interpolation and Boltzmann transport (20 atoms, 6 bands, 768 irreducible k-points): 25 s on 4 vCPUs (AMD EPYC).", "Together these used 63 vCPU-minutes."]}}